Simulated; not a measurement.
{"formula": "Ag2GeS3", "space_group": "Cc", "property": "Raman spectrum", "method": {"name": "harmonic modes at Γ, from force constants, Born charges and Raman tensors by perturbation theory in r²SCAN, with Placzek's formula for a powder's areas at 532 nm and 300 K, off resonance", "program": "The DFT code, with our own scripts for the modes, their symmetries and their areas", "known_error": "In our tests on 40 insulators, half of 110 measured Raman lines were met within 1.4%, and nine in ten within 7%; the line of largest area was the one that is measured strongest in 8 of 10 crystals (whose spectra we took from memory), and no efficiency was set against a measured one."}, "notes": ["Strongest means of largest area. Widths aren't calculated, and a narrow line may stand taller.", "Only a few kinds of bond are examined in naming a mode's motion, so it may also stretch others.", "Stability away from Γ wasn't calculated.", "The remaining notes are on the crystal's structure and ground state.", "r²SCAN puts Cu's and Ag's filled d levels too high, so such a compound's gap is typically 0.6 to 1.1 eV too narrow, and can close."], "caution": "Some of these results are doubtful; see the notes after them.", "values": {"lines_allowed_by_symmetry": 33, "strongest_line_cm-1": 392, "strongest_line_percent_of_area": 33, "strongest_line_efficiency_1e-9_per_cm_per_sr": 9400, "total_efficiency_1e-9_per_cm_per_sr": 29000, "lines": [{"frequency_cm-1": 19, "symmetry": "A′", "area_percent_of_strongest": null, "kinetic_energy_and_motion": "Ag 85%"}, {"frequency_cm-1": 31, "symmetry": "A″", "area_percent_of_strongest": null, "kinetic_energy_and_motion": "Ag 88%"}, {"frequency_cm-1": 36, "symmetry": "A′", "area_percent_of_strongest": null, "kinetic_energy_and_motion": "Ag 83%"}, {"frequency_cm-1": 37, "symmetry": "A″", "area_percent_of_strongest": null, "kinetic_energy_and_motion": "Ag 87%"}, {"frequency_cm-1": 42, "symmetry": "A′", "area_percent_of_strongest": null, "kinetic_energy_and_motion": "Ag 86%"}, {"frequency_cm-1": 43, "symmetry": "A″", "area_percent_of_strongest": null, "kinetic_energy_and_motion": "Ag 92%"}, {"frequency_cm-1": 61, "symmetry": "A″", "area_percent_of_strongest": 2, "kinetic_energy_and_motion": "Ag 85%"}, {"frequency_cm-1": 62, "symmetry": "A′", "area_percent_of_strongest": 18, "kinetic_energy_and_motion": "Ag 70%, Ge 17%"}, {"frequency_cm-1": 69, "symmetry": "A″", "area_percent_of_strongest": 1, "kinetic_energy_and_motion": "Ag 78%"}, {"frequency_cm-1": 92, "symmetry": "A′", "area_percent_of_strongest": 4, "kinetic_energy_and_motion": "Ge 47%, Ag 40%"}, {"frequency_cm-1": 104, "symmetry": "A′", "area_percent_of_strongest": 10, "kinetic_energy_and_motion": "Ag 62%, S 22%, Ge 17%"}, {"frequency_cm-1": 118, "symmetry": "A″", "area_percent_of_strongest": "<1", "kinetic_energy_and_motion": "Ge 43%, Ag 33%, S 24%"}, {"frequency_cm-1": 123, "symmetry": "A″", "area_percent_of_strongest": "<1", "kinetic_energy_and_motion": "Ag 40%, Ge 33%, S 26%"}, {"frequency_cm-1": 148, "symmetry": "A′", "area_percent_of_strongest": "<1", "kinetic_energy_and_motion": "Ge 56%, S 24%, Ag 20%"}, {"frequency_cm-1": 173, "symmetry": "A″", "area_percent_of_strongest": 3, "kinetic_energy_and_motion": "Ge 60%, S 30%"}, {"frequency_cm-1": 189, "symmetry": "A′", "area_percent_of_strongest": 17, "kinetic_energy_and_motion": "S 88%"}, {"frequency_cm-1": 194, "symmetry": "A″", "area_percent_of_strongest": 10, "kinetic_energy_and_motion": "S 84%"}, {"frequency_cm-1": 203, "symmetry": "A′", "area_percent_of_strongest": 12, "kinetic_energy_and_motion": "S 83%"}, {"frequency_cm-1": 216, "symmetry": "A′", "area_percent_of_strongest": 32, "kinetic_energy_and_motion": "S 85%"}, {"frequency_cm-1": 228, "symmetry": "A″", "area_percent_of_strongest": 2, "kinetic_energy_and_motion": "S 90%"}, {"frequency_cm-1": 233, "symmetry": "A′", "area_percent_of_strongest": 11, "kinetic_energy_and_motion": "S 88%"}, {"frequency_cm-1": 239, "symmetry": "A″", "area_percent_of_strongest": 6, "kinetic_energy_and_motion": "S 86%"}, {"frequency_cm-1": 240, "symmetry": "A″", "area_percent_of_strongest": 8, "kinetic_energy_and_motion": "S 83%"}, {"frequency_cm-1": 252, "symmetry": "A′", "area_percent_of_strongest": 1, "kinetic_energy_and_motion": "S 87%"}, {"frequency_cm-1": 253, "symmetry": "A″", "area_percent_of_strongest": 2, "kinetic_energy_and_motion": "S 90%"}, {"frequency_cm-1": 291, "symmetry": "A′", "area_percent_of_strongest": 29, "kinetic_energy_and_motion": "S 79%, Ge 20%; stretches Ge–S"}, {"frequency_cm-1": 305, "symmetry": "A″", "area_percent_of_strongest": 4, "kinetic_energy_and_motion": "S 87%; stretches Ge–S"}, {"frequency_cm-1": 314, "symmetry": "A′", "area_percent_of_strongest": 26, "kinetic_energy_and_motion": "S 91%; stretches Ge–S"}, {"frequency_cm-1": 327, "symmetry": "A″", "area_percent_of_strongest": 3, "kinetic_energy_and_motion": "S 79%, Ge 21%; stretches Ge–S"}, {"frequency_cm-1": 376, "symmetry": "A″", "area_percent_of_strongest": 1, "kinetic_energy_and_motion": "S 88%; stretches Ge–S"}, {"frequency_cm-1": 392, "symmetry": "A′", "area_percent_of_strongest": 100, "kinetic_energy_and_motion": "S 80%, Ge 20%; stretches Ge–S"}, {"frequency_cm-1": 413, "symmetry": "A′", "area_percent_of_strongest": 1, "kinetic_energy_and_motion": "S 64%, Ge 36%; stretches Ge–S"}, {"frequency_cm-1": 414, "symmetry": "A″", "area_percent_of_strongest": "<1", "kinetic_energy_and_motion": "S 65%, Ge 35%; stretches Ge–S"}], "optical_modes_by_where_symmetry_allows_them": {"Raman and infrared": "16A′ + 17A″"}, "mean_electronic_permittivity": 7.41}, "structure": {"cell": {"a": 6.739, "b": 12.371, "c": 6.639, "beta": 105.44}, "sites": [["Ag", "4a", 0, 0.0971, 0], ["Ag", "4a", 0.0213, 0.2593, 0.5112], ["Ge", "4a", 0.4751, 0.0804, 0.4801], ["S", "4a", 0.1058, 0.4334, 0.3427], ["S", "4a", 0.1252, 0.2753, 0.9027], ["S", "4a", 0.1406, 0.0812, 0.3997]], "relaxed_in": "r²SCAN", "starting_structure": "a calculated one from the Open Quantum Materials Database"}, "ground_state": {"method": "r²SCAN", "program": "dft", "energy_above_hull_meV_per_atom": 7, "magnetic_order": "none"}, "notes_on_the_results": {"notes": ["Its lines under 50 cm⁻¹ aren't counted among the strongest, in the shares or in the efficiencies. They lie close to the laser's own line, and their areas go nearly as the inverse square of an unsure frequency. As calculated, and in percent of the strongest line above 50 cm⁻¹, those areas are 9 at 19, 2 at 31, 8 at 36, 3 at 37, 4 at 42 and 5 at 43 cm⁻¹.", "In the vibration at 392 cm⁻¹, with the largest move of an atom taken as 0.1 Å, the first-order changes of length include −0.05 to +0.12 Å for Ge–S (2.17 to 2.34 Å long, and changing most at 2.18) and −0.06 to +0.01 Å for Ag–S (2.51 to 2.61 Å long, and changing most at 2.61).", "For the three strongest lines above 50 cm⁻¹, the sites with at least 15% of the kinetic energy are: S2 (47%), S3 (32%) and Ge (20%) in the A′ line at 392 cm⁻¹; S2 (68%) in the A′ line at 216 cm⁻¹; S1 (73%) and Ge (20%) in the A′ line at 291 cm⁻¹. An element's sites are numbered in the structure's order.", "With a least direct gap of only 0.88 eV in r²SCAN, the Raman strengths are rough, and in our test a gap of 1.2 eV gave ZnO the wrong strongest line. They grow fast as a gap narrows, so any error in the gap shows in them, and a laser of 2.33 eV that is near the real gap, or above it, gives other strengths, by resonance.", "The lowest frequency is too near zero to tell whether the crystal would distort, since for such a vibration a real one under 20 cm⁻¹ can't be told from an imaginary one.", "Polar modes are given at their transverse frequencies, with only the Raman area that is scattered within about 15 cm⁻¹ of those. Their longitudinal and oblique waves scatter at other frequencies, up to 434 cm⁻¹, and are left out of the lines, the total and the shares.", "The remaining notes are on the crystal's structure and ground state.", "Started from a learned potential's guess instead, DFT relaxes the crystal into another form, with space group Cc and 21.77 Å³ per atom, which is 7 meV per atom lower.", "The crystal lies 7 meV per atom above another structure of this formula, one from our own calculations in space group Cc too but with its atoms arranged differently."]}, "run_times": {"this_property": ["r²SCAN DFPT Γ-point phonons, permittivity and Born charges with their ground state (12 atoms, 96 k-points, 8×8×8 k-mesh for the density and further k-points of its own for the field's response): 4.8 min on 16 vCPUs (AMD EPYC).", "r²SCAN DFPT Raman tensors and χ⁽²⁾ with their ground state (12 atoms, 4×4×4 k-mesh, 9×9×9 k-mesh for the density and further k-points of its own for the field's response): 34 min on 16 vCPUs (Intel Xeon).", "Together these used 10 vCPU-hours."]}}